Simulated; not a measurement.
{"formula": "Pu3Co", "space_group": "Cmcm", "property": "a calculation that gave no result", "of": {"calculation": "a slab", "settings": {"faces": 3, "most_electrons": 2100, "hybrid_electrons": 1200, "states": true, "thickness": 12, "hybrid": false}, "face": "(0 0 1)"}, "method": {"name": "a slab, for the crystal as relaxed in r²SCAN", "program": "dft"}, "notes": ["The remaining notes are on the crystal's structure and ground state.", "A partly filled 5f shell has several states in r²SCAN, and a calculation can end in one that is up to 0.1 eV per atom above the lowest, with another gap and another ranking of the magnetic orders. In our tests, r²SCAN's volumes for metals with moments on plutonium ran from 6% too small to 10% too large.", "The ground state's moments on plutonium are the spins alone, without the orbital moments that spin–orbit coupling brings. The real moments on plutonium, and their order, may be quite different, and in many such metals they vanish.", "DFT can miss strong correlation in the 5f bands of plutonium, so the real states at the Fermi level may be quite different.", "r²SCAN can give a metal moments that are too large, or that the real one lacks, and can choose the wrong order."], "caution": "The crystal's structure or ground state is in some doubt; see the notes after the results.", "structure": {"cell": {"a": 3.496, "b": 11.691, "c": 9.204}, "sites": [["Pu", "4c", 0, 0.0761, 0.25], ["Pu", "8f", 0, 0.3636, 0.0603], ["Co", "4c", 0, 0.7684, 0.25]], "relaxed_in": "r²SCAN", "starting_structure": "a measured one from the Crystallography Open Database"}, "ground_state": {"method": "r²SCAN", "program": "dft", "energy_above_hull_meV_per_atom": 0, "magnetic_order": "antiferromagnetic"}, "notes_on_the_results": {"notes": ["The slab of (0 0 1) gave no values. A run needed more time or memory than it was given.", "The remaining notes are on the crystal's structure and ground state.", "Its volume ends 7% larger and its cell's b ends 7% longer than in the measured structure from which it began, which is beyond the usual error."]}, "run_times": {"this_calculation": ["The learned potential PET-OMat, first guess at the structure, which DFT may not use (16 atoms): 11 s on 4 vCPUs (AMD EPYC).", "The learned potential PET-OMat, screening and relaxations of candidate slabs, 3 runs (at most 96 atoms): from 53 s (1 face) to 4.7 min (13 faces) on 16 vCPUs, summing to 7.2 min.", "r²SCAN relaxation in a fixed cell (16 atoms, 44 k-points, spin-polarised, cell with vacuum, 6 steps): 98 min on 4 vCPUs (Intel Xeon Platinum 8375C).", "r²SCAN relaxation in a fixed cell (48 atoms, 22 k-points, spin-polarised, cell with vacuum, 6 steps): 1.8 h on 32 vCPUs (Intel Xeon).", "r²SCAN relaxation in a fixed cell (48 atoms, 22 k-points, spin-polarised, cell with vacuum, 12 steps): 5.2 h on 16 vCPUs (AMD EPYC).", "r²SCAN single point (16 atoms, 96 k-points, spin-polarised, cell with vacuum): 49 s on one H100 GPU.", "r²SCAN single point, 2 runs (16 atoms, spin-polarised): 8.2 min (576 k-points) and 12 min (672 k-points) on 16 vCPUs (AMD EPYC).", "r²SCAN single point, 2 runs (48 atoms, 48 k-points, spin-polarised, cell with vacuum): 32 to 71 min each on 32 vCPUs (AMD EPYC).", "r²SCAN relaxation in a fixed cell, with its SCF unconverged, 2 runs (32 atoms, 44 k-points, spin-polarised, cell with vacuum): 23 to 37 min each on 16 vCPUs (AMD EPYC).", "r²SCAN relaxation in a fixed cell, with its SCF unconverged (48 atoms, 22 k-points, spin-polarised, cell with vacuum): 26 min on 32 vCPUs (AMD EPYC).", "r²SCAN relaxation in a fixed cell, out of memory, 2 runs (spin-polarised, cell with vacuum): 4 s (32 atoms, 44 k-points) and 4 s (48 atoms, 22 k-points) on 32 vCPUs (AMD EPYC).", "r²SCAN single point, with its SCF unconverged (48 atoms, 48 k-points, spin-polarised, cell with vacuum): 45 min on 32 vCPUs (AMD EPYC).", "r²SCAN single point, out of memory (48 atoms, 48 k-points, spin-polarised, cell with vacuum): 4 s on 32 vCPUs (AMD EPYC).", "Together these used 265 vCPU-hours and 49 s of an H100."]}}